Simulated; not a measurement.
{"formula": "Sr2Au4In3", "space_group": "Cmce", "property": "orbital make-up of the electronic states", "method": {"name": "r²SCAN, with Löwdin's projections of the states", "program": "our DFT code", "known_error": "In our tests on 61 crystals, our DFT code and VASP agreed within 0.05 eV on a centre and 1 point on a share nine times in ten, but another choice of orbitals often changes a share by 10 to 60% of itself, and typically moves a centre by 0.1 eV, or by 0.3 for an early metal's d and 0.7 for a metal's p."}, "notes": ["Our DFT code projects the states on free atoms' orbitals, made orthogonal by Löwdin's method, and our own script averages over energy, so counts and shares are approximate.", "A shell's centre is the mean energy of the middle 80% of its filled states, over all its element's atoms, and its marks are the means around their 10% and 90% points. Its count includes its share of the bonds, so a formally empty shell has one too.", "Energies are from the Fermi level, and states are counted down to −12 eV, or −17 for In 5s and In 5p. A shell may have gaps between its marks, so its centre is a mean and needn't be a level. Weight in a distant band can pull a mark far out, and the centre too.", "Densities of states are of both spins, and are converged to about 5%, except beside narrow peaks and in dips. Those at the Fermi level are averaged over about 0.1 eV, so beside a steep edge they take in its tail.", "The rest of the states lies in shells that aren't named, such as most elements' outer s, or in no orbital, as between the atoms. Most metals' empty p shells aren't projected on, so their neighbours' counts and shares take in part of that weight.", "The empty d shell of Sr is projected on for the shares, and not for the counts.", "The d shell of Sr is wide enough to take in part of the neighbours' states, so its weight at the Fermi level can be too high.", "These states are calculated without spin–orbit coupling, which would split Au 5d and In 5p."], "structure": {"cell": {"a": 6.362, "b": 16.652, "c": 8.221}, "sites": [["Sr", "8f", 0, 0.1082, 0.4122], ["Au", "8e", 0.25, 0.4472, 0.25], ["Au", "8f", 0, 0.1813, 0.0368], ["In", "4a", 0, 0, 0], ["In", "8e", 0.25, 0.2784, 0.25]], "relaxed_in": "r²SCAN", "starting_structure": "a calculated one from the Alexandria database"}, "values": {"filled_shells": {"Au 5d": {"electrons_per_atom": 9.7, "centre_eV": -4.74, "lower_mark_eV": -5.5, "upper_mark_eV": -3.9}, "In 5s": {"electrons_per_atom": 1.4, "centre_eV": -5.61, "lower_mark_eV": -8.3, "upper_mark_eV": -1.2}, "In 5p": {"electrons_per_atom": 2.5, "centre_eV": -3.08, "lower_mark_eV": -6.4, "upper_mark_eV": -0.4}}, "states_at_the_fermi_level_per_eV_per_atom": 0.36, "mean_states_per_eV_per_atom_in_ranges_from_the_fermi_level": {"−1.5 to 0 eV": 0.36, "−0.3 to 0 eV": 0.36, "0 to 0.3 eV": 0.4, "0 to 1.5 eV": 0.44}, "shares_at_the_fermi_level_percent": {"In 5p": 44, "Sr 4d": 23, "Au 5d": 8, "In 5s": 6, "the rest": 19}, "states_at_the_fermi_level_per_eV_per_atom_of_its_element": {"Sr 4d": 0.37, "Au 5d": 0.06, "In 5s": 0.063, "In 5p": 0.47}}, "ground_state": {"method": "r²SCAN", "program": "our DFT code", "energy_above_hull_meV_per_atom": 53, "magnetic_order": "none"}, "notes_on_the_results": {"notes": ["Within 1.5 eV of the Fermi level the density of states, per eV and atom and averaged over about 0.1 eV, is highest (0.48) at +0.60 eV. Within 1.5 eV of the Fermi level it is lowest (0.31) at −1.25 eV."]}, "run_times": {"this_property": ["Our DFT code, r²SCAN single point with density of states, 2 runs (18 atoms, 180 k-points, 968-point k-mesh for the density of states): 1.8 to 2.0 min each on 16 vCPUs (Intel Xeon).", "Of these, the runs added for the analysis of the shells (methods run: r²SCAN) used 29 vCPU-minutes.", "Of these, the runs added for the analysis of the Fermi level (methods run: r²SCAN) used 32 vCPU-minutes.", "A calculation may also rest on runs that weren't added for it."]}}